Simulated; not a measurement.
{"formula": "Pd6AuBi3", "space_group": "C2/m", "property": "orbital make-up of the electronic states", "method": {"name": "r²SCAN, with Löwdin's projections of the states", "program": "our DFT code", "known_error": "In our tests on 61 crystals, our DFT code and VASP agreed within 0.05 eV on a centre and 1 point on a share nine times in ten, but another choice of orbitals often changes a share by 10 to 60% of itself, and typically moves a centre by 0.1 eV, or by 0.3 for an early metal's d and 0.7 for a metal's p."}, "notes": ["Our DFT code projects the states on free atoms' orbitals, made orthogonal by Löwdin's method, and our own script averages over energy, so counts and shares are approximate.", "A shell's centre is the mean energy of the middle 80% of its filled states, over all its element's atoms, and its marks are the means around their 10% and 90% points. Its count includes its share of the bonds, so a formally empty shell has one too.", "Energies are from the Fermi level, and states are counted down to −12 eV, or −17 for Bi 6s and Bi 6p. A shell may have gaps between its marks, so its centre is a mean and needn't be a level. Weight in a distant band can pull a mark far out, and the centre too.", "Densities of states are of both spins, and are converged to about 5%, except beside narrow peaks and in dips. Those at the Fermi level are averaged over about 0.1 eV, so beside a steep edge they take in its tail.", "The rest of the states lies in shells that aren't named, such as most elements' outer s, or in no orbital, as between the atoms. Most metals' empty p shells aren't projected on, so their neighbours' counts and shares take in part of that weight.", "These states are calculated without spin–orbit coupling, which would split Au 5d and Bi 6p."], "structure": {"cell": {"a": 14.296, "b": 5.869, "c": 4.734, "beta": 92.08}, "sites": [["Pd", "4i", 0.3187, 0, 0.2483], ["Pd", "8j", 0.1408, 0.2536, 0.2439], ["Au", "2a", 0, 0, 0], ["Bi", "2d", 0, 0.5, 0.5], ["Bi", "4i", 0.1839, 0, 0.741]], "relaxed_in": "r²SCAN", "starting_structure": "a calculated one from the Alexandria database"}, "values": {"filled_shells": {"Pd 4d": {"electrons_per_atom": 9.4, "centre_eV": -2.73, "lower_mark_eV": -4.6, "upper_mark_eV": -1.2}, "Au 5d": {"electrons_per_atom": 9.7, "centre_eV": -3.89, "lower_mark_eV": -5.1, "upper_mark_eV": -2.0}, "Bi 6s": {"electrons_per_atom": 1.8, "centre_eV": -11.13, "lower_mark_eV": -12.2, "upper_mark_eV": -3.7}, "Bi 6p": {"electrons_per_atom": 3.1, "centre_eV": -3.7, "lower_mark_eV": -5.8, "upper_mark_eV": -0.6}}, "states_at_the_fermi_level_per_eV_per_atom": 0.54, "mean_states_per_eV_per_atom_in_ranges_from_the_fermi_level": {"−1.5 to 0 eV": 0.84, "−0.3 to 0 eV": 0.55, "0 to 0.3 eV": 0.45, "0 to 1.5 eV": 0.38}, "shares_at_the_fermi_level_percent": {"Pd 4d": 46, "Bi 6p": 36, "Bi 6s": 4, "Au 5d": 2, "the rest": 12}, "states_at_the_fermi_level_per_eV_per_atom_of_its_element": {"Pd 4d": 0.41, "Au 5d": 0.098, "Bi 6s": 0.075, "Bi 6p": 0.65}}, "ground_state": {"method": "r²SCAN", "program": "our DFT code", "energy_above_hull_meV_per_atom": 92, "magnetic_order": "none"}, "notes_on_the_results": {"notes": ["Within 1.5 eV of the Fermi level the density of states, per eV and atom and averaged over about 0.1 eV, is highest (1.63) at −1.35 eV. Within 1.5 eV of the Fermi level it is lowest (0.29) at the upper end of that range."]}, "run_times": {"this_property": ["Our DFT code, r²SCAN single point with density of states (10 atoms, 392 k-points, 2,016-point k-mesh for the density of states): 37 s on 16 vCPUs (AMD EPYC)."]}}